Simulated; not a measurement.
{"formula": "Nb2Ru3Ga", "space_group": "P4/mmm", "property": "Bader charges", "method": {"name": "r²SCAN, with Bader's analysis of the density", "program": "our DFT code", "known_error": "In our tests on over 100 crystals, our DFT code's and VASP's mean charges of an element differed by 0.01 e in the median, and by about 0.3 e at most, in perchlorates, where our DFT code's match a calculation with all the electrons."}, "notes": ["Sites are numbered by element in the order of the structure's list, and are given only where an element's atoms differ by 0.05 e or more.", "A Bader charge is not an oxidation state: in a salt it's usually smaller, and in an alloy it also counts how the atoms share the space.", "Our own script averages the atoms' charges, and gives any maximum of the density on a bond between two like atoms of a non-metal or metalloid to those atoms.", "Electrons between the atoms, as in an electride, count as an atom's unless the density has a maximum there."], "caution": "The crystal's structure or ground state is in some doubt; see the notes after the results.", "values": {"mean_charges_e": {"Nb": 1.22, "Ru": -0.95, "Ga": 0.4}, "charges_of_unlike_sites_e": {"Ru1": -1.13, "Ru2": -0.86}, "mean_basin_volumes_Å3": {"Nb": 12.7, "Ru": 17.6, "Ga": 11.9}}, "structure": {"cell": {"a": 3.13, "c": 9.204}, "sites": [["Nb", "2g", 0, 0, 0.1746], ["Ru", "1c", 0.5, 0.5, 0], ["Ru", "2h", 0.5, 0.5, 0.34], ["Ga", "1b", 0, 0, 0.5]], "relaxed_in": "r²SCAN", "starting_structure": "a calculated one from the Alexandria database"}, "ground_state": {"method": "r²SCAN", "program": "our DFT code", "energy_above_hull_meV_per_atom": 100, "magnetic_order": "ferromagnetic", "kind_of_order_is_decided_in_this_method": false}, "notes_on_the_results": {"notes": ["The remaining notes are on the crystal's structure and ground state.", "The magnetic order is undecided, since the lowest states are too close to rank with confidence. DFT often gives a metal weak moments that the real one lacks, so this one's may not be real."]}, "run_times": {"this_property": ["Our DFT code, r²SCAN single point with Bader charges (6 atoms, 968 k-points, spin-polarised): 79 s on 4 vCPUs (Intel Xeon)."]}}